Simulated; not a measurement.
{"material": "A free film of non-polar orthorhombic (Pbcn) ZrO2 with (100) faces, 6 layers of cations thick, at +1.5% biaxial strain, bare", "series": ["A free film of non-polar orthorhombic (Pbcn) ZrO2 with (100) faces, 6 layers of cations thick, bare. What changes is the strain.", "A free film of ZrO2 with faces that come from the fluorite cube's {100}, 6 layers of cations thick, at +1.5% biaxial strain, bare. What changes is the phase and its face.", "A free film of a compound in the phase non-polar orthorhombic (Pbcn) with (100) faces, 6 layers of cations thick, at +1.5% biaxial strain, bare. What changes is the compound."], "method": "Plane-wave PAW DFT in VASP 6.6.1, with static nuclei and a 600 eV cutoff, on a neutral periodic film of Zr12O24 with 14 Å of vacuum and a dipole correction. It was cut from the crystal's r²SCAN+rVV10 structure (indexed on a cell of 5.029, 5.615 and 5.183 Å at 90.0°, 90.0° and 90.0°), with a face of 5.261 × 5.699 Å at 90.0°. Energies are on a 2×2 k-mesh that is shifted off Γ. Levels are on a 2×2 one with Γ, which can miss a band's edge, and so are HSE06's energies, as differences from r²SCAN+rVV10's. One-shot HSE06 is HSE06's energy and levels on r²SCAN+rVV10's orbitals, without self-consistency. There is no vibrational energy, substrate or electrode. The learned potential PET-MAD, with an electrostatic term of ours, relaxed 188 arrangements of a face on 1 cut between the layers of cations, with the inside held, and then 20 whole films. It also relaxed 24 starts made from the forms that like films take at another thickness or strain, in a smaller cell or in a like compound. With steps from PET-MAD, r²SCAN+rVV10 relaxed 4 structures, and this is the lowest that keeps the phase. The others ended -1.01, -1.43 and -1.55 eV from it. No larger cell was searched, and no other phase unless this film or a like one fell into it. Every atom was free, with no symmetry. The other functionals' values are single points on that structure and on its crystal's. By our own marks, a film keeps its phase if at most a twentieth of its middle layers' bonds break, as few are new, and as vectors they lie within 0.35 Å of the crystal's on average. A bond that moves by over 1.2 Å counts as broken.", "known_errors": ["r²SCAN+rVV10's bare surface energies, as means over Wulff shapes, against 17 measured on oxides, nearly all by calorimetry on powders: 28% off on average (our mark is 25%), and 7 are too large in size; the changes between them are 79% off (mark 50%), and 37 of 49 go the right way. This missed our marks. The measurements disagree too: monoclinic ZrO2 has 3.45 J/m² by its heat of solution (Radha et al., 2009), and 1.93 by that of adsorbing water (Drazin and Castro, 2015).", "r²SCAN+rVV10's shifts of the outer atoms, against 18 from diffraction on TiO2, Al2O3, MgO and ZnO: 64% off on average (our mark is 40%), and 12 are too large in size; 16 of 18 have the right sign. This missed our marks.", "The crystals' ionisation energies in HSE06, one-shot or self-consistent, against 9 from photoemission on oxides and GaN: 7% off on average (our mark is 10%), and 3 are too large in size; the changes between them are 71% off (mark 50%), and 24 of 27 go the right way. This missed our marks.", "A search with twice the effort, from another seed, found a lower form, by over 0.02 J/m², in 0 of 40 bare films that keep their phase. The largest gain was 0.00 J/m², or 0% of their mean surface energy.", "The records give the forms so found, but a film with no such start may have missed as much.", "In PBEsol, Quantum ESPRESSO's energies for each area differ from VASP's by 1.1% on average, in 82 of our bare films.", "On average over the 319 of our bare ZrO2 films that had both, one-shot HSE06 differs from self-consistent HSE06 by 0.2% in the energy for each area, +0.05 eV (+0.6%) in the ionisation energy and +0.12 eV (+2.4%) in the gap."], "doubts": ["Some of these results are doubtful; see the notes after them."], "thickness_at_the_crystal's_density_nm": 1.49, "r²SCAN+rVV10_phase": "Of the 36 bonds that its middle has as cut, it has broken 0, and it has made 0 new. As vectors they lie 0.04 Å from the crystal's. The coordination there is 5.8. So it keeps its phase. It is only metastable, as another film that was found lies 1.55 eV a cell (129 meV per cation) lower in r²SCAN+rVV10, at the same lattice. Of the 36 bonds that that one's middle has as cut, it has broken 19, and it has made 6 new. As vectors they lie 1.41 Å from the crystal's. The coordination there is 5.9. So it has left its phase, as it was cut. Of the compound's crystals that we calculated, each turned and strained to fit, the nearest to its middle is monoclinic (P2₁/c), with the atoms a root-mean-square 0.52 Å off, and the next is antipolar orthorhombic (Pbca), at 0.89 Å. That is no close fit.", "energies": {"about": "The film's energy over that of its crystal under the same strain, for the area of its two faces, so it's their mean.", "surface_energy_J_per_m2": {"r²SCAN+rVV10": 2.124, "r²SCAN": 1.909, "PBEsol": 1.738, "LDA": 1.939, "one-shot HSE06": 1.776, "HSE06": 1.772, "spread_as_percent_of_the_main_value": 18}, "the_compound's_usual_phase": "monoclinic (P2₁/c)", "the_film's_energy_over_that_phase's_crystal_meV_per_cation": {"r²SCAN+rVV10": 807.8, "r²SCAN": 717.9, "PBEsol": 704.1, "LDA": 816.2, "one-shot HSE06": 654.7, "HSE06": 657.5}, "its_own_crystal's_part_of_that_meV_per_cation": {"r²SCAN+rVV10": 145.5, "r²SCAN": 122.3, "PBEsol": 162.1, "LDA": 211.3, "one-shot HSE06": 100.9, "HSE06": 104.8}}, "r²SCAN+rVV10_stress": {"about": "The film's stress beyond its crystal's, as the mean of its two faces. It's positive where a face would shrink, and x is along the cell's first axis.", "surface_stress_N_per_m": {"xx": -3.61, "yy": -0.56, "xy": 0.0}, "the_crystal's_own_GPa": {"xx": 1.99, "yy": 0.28, "xy": 0.0}}, "levels_eV": {"the_top's_vacuum_over_the_bottom's": {"r²SCAN+rVV10": 0.0, "r²SCAN": 0.0, "PBEsol": 0.0, "LDA": 0.0, "HSE06": 0.0}, "about_the_edges": "Against the vacuum beside each face. The film's own edges are its last filled and first empty levels, wherever in the film they lie. The crystal's edges are those of the bulk, placed by the mean potential at the middle layers' cations, so they leave out surface states and confinement.", "the_film's_own_edges": {"r²SCAN+rVV10": {"top": {"ionisation_energy": 7.58, "electron_affinity": 2.93}, "bottom": {"ionisation_energy": 7.58, "electron_affinity": 2.93}, "gap": 4.65}, "one-shot HSE06": {"top": {"ionisation_energy": 8.33, "electron_affinity": 2.59}, "bottom": {"ionisation_energy": 8.33, "electron_affinity": 2.59}, "gap": 5.74}, "HSE06": {"top": {"ionisation_energy": 8.32, "electron_affinity": 2.66}, "bottom": {"ionisation_energy": 8.32, "electron_affinity": 2.66}, "gap": 5.66}}, "the_crystal's_edges": {"r²SCAN+rVV10": {"top": {"ionisation_energy": 7.79, "electron_affinity": 2.79}, "bottom": {"ionisation_energy": 7.79, "electron_affinity": 2.79}, "gap": 5.0}, "one-shot HSE06": {"top": {"ionisation_energy": 8.55, "electron_affinity": 2.33}, "bottom": {"ionisation_energy": 8.55, "electron_affinity": 2.33}, "gap": 6.22}, "HSE06": {"top": {"ionisation_energy": 8.55, "electron_affinity": 2.41}, "bottom": {"ionisation_energy": 8.55, "electron_affinity": 2.41}, "gap": 6.14}}}, "r²SCAN+rVV10_structure": {"about": "Coordinations are Hoppe's effective ones, with their weighted bond lengths. An anion's charge is Bader's, with its hydrogens'. A face's anions are those down to 1.2 Å under its outer layer of cations.", "space_group_within_0.05_A": "Pca2_1", "its_cut_leaves_two_like_faces": true, "the_crystal": {"coordination": 5.8, "bond_A": 2.099, "bader_charge_e": 2.69, "anions": ["8 O on 3 cations at 2.11 Å, -1.35 e"]}, "layers_of_cations_from_the_top": {"coordination": [4.6, 5.9, 5.8, 5.8, 5.9, 4.6], "bond_A": [2.027, 2.101, 2.1, 2.1, 2.101, 2.027], "bader_charge_e": [2.57, 2.69, 2.69, 2.69, 2.69, 2.57]}, "spacings_between_them_A": [2.454, 2.496, 2.478, 2.496, 2.454], "their_changes_from_the_crystal's_percent": [-1.2, 0.5, -0.2, 0.5, -1.2], "each_face's_anions_and_any_foreign_ones_inside": {"top": ["2 O on 2 cations at 1.97 Å, -1.23 e"], "bottom": ["2 O on 2 cations at 1.97 Å, -1.23 e"]}, "cell_A": [[5.261, 0.0, 0.0], [0.0, 5.699, 0.0], [0.0, 0.0, 28.5]], "fractional_positions": {"O": "0.0773 0.5920 0.7542; 0.5773 0.4086 0.7542; 0.9330 0.4078 0.6742; 0.4330 0.5927 0.6742; 0.9276 0.9100 0.6730; 0.4276 0.0905 0.6730; 0.0655 0.1043 0.5918; 0.5655 0.8962 0.5918; 0.0684 0.6076 0.5822; 0.5684 0.3929 0.5822; 0.9206 0.3996 0.5037; 0.4206 0.6010 0.5037; 0.4206 0.1010 0.4963; 0.9206 0.8996 0.4963; 0.5684 0.8929 0.4178; 0.0684 0.1076 0.4178; 0.5656 0.3962 0.4082; 0.0656 0.6043 0.4082; 0.4276 0.5905 0.3270; 0.9276 0.4100 0.3270; 0.4330 0.0928 0.3258; 0.9330 0.9078 0.3258; 0.5774 0.9086 0.2458; 0.0774 0.0920 0.2458", "Zr": "0.7768 0.6472 0.7171; 0.2768 0.3533 0.7171; 0.2369 0.8209 0.6310; 0.7369 0.1796 0.6310; 0.7419 0.6849 0.5435; 0.2419 0.3157 0.5435; 0.2419 0.8157 0.4565; 0.7419 0.1848 0.4565; 0.7369 0.6796 0.3690; 0.2369 0.3209 0.3690; 0.2769 0.8533 0.2829; 0.7769 0.1472 0.2829"}}, "notes_on_the_results": {"doubts": ["ZrO2's free Pbcn crystal isn't quite a minimum in r²SCAN+rVV10. ", "Any faces with which it leaves its phase are passed over, so its faces needn't be those that it has at other thicknesses.", "No barrier towards the lower film was calculated, so this one may only rest on a shoulder on the way there."]}, "run_times": ["a crystal's r²SCAN+rVV10 relaxation in VASP, with steps from PET-MAD, 11 runs (12 to 24 atoms): 274 to 1,537 s each on 16 vCPUs (AMD EPYC, Intel Xeon).", "a search of the faces with the learned potential PET-MAD, 2 runs (36 atoms): 128 to 147 s each on 16 vCPUs (Intel Xeon).", "a film's r²SCAN+rVV10 relaxation in VASP, with steps from PET-MAD, 4 runs (36 atoms): 544 to 691 s each on 16 vCPUs (AMD EPYC, Intel Xeon).", "relaxations with the learned potential PET-MAD, 4 runs (36 atoms): 35 to 84 s each on 8 vCPUs (AMD EPYC, Intel Xeon).", "a film's single points in VASP, in r²SCAN+rVV10, r²SCAN, PBEsol and the LDA, with Bader's charges by critic2 (36 atoms): 731 s on 16 vCPUs (AMD EPYC).", "a film's one-shot HSE06 single point in VASP, after one in r²SCAN+rVV10 (36 atoms): 472 s on 16 vCPUs (AMD EPYC).", "a film's HSE06 single point in VASP, after one in r²SCAN+rVV10 (36 atoms): 3,354 s on 32 vCPUs (AMD EPYC).", "a crystal's single points in VASP, in r²SCAN+rVV10, r²SCAN, PBEsol and the LDA, with Bader's charges by critic2, 2 runs (12 atoms): 203 to 206 s each on 8 vCPUs (AMD EPYC, Intel Xeon).", "a crystal's one-shot HSE06 single point in VASP, after one in r²SCAN+rVV10, 4 runs (12 atoms): 115 to 199 s each on 8 vCPUs (AMD EPYC, Intel Xeon).", "a crystal's HSE06 single point in VASP, after one in r²SCAN+rVV10, 2 runs (12 atoms): 553 to 661 s each on 16 vCPUs (AMD EPYC, Intel Xeon).", "a crystal's single points in VASP, in r²SCAN+rVV10, r²SCAN, PBEsol and the LDA, with Bader's charges by critic2, 2 runs (12 atoms): 179 to 256 s each on 16 vCPUs (AMD EPYC).", "a crystal's HSE06 single point in VASP, after one in r²SCAN+rVV10, 2 runs (12 atoms): 838 to 1,148 s each on 32 vCPUs (AMD EPYC).", "a crystal's r²SCAN+rVV10 relaxation in VASP, with steps from PET-MAD, 2 runs (12 atoms): 330 to 446 s each on 8 vCPUs (Intel Xeon)."]}